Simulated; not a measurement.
{"material": "amorphous LaNbO₄ on 4H-SiC", "family": "amorphous insulators on GaN and silicon carbide", "design": {"channel": "4H-SiC", "host": "La", "guest": "Nb", "share": 0.5, "nitrogen": 0}, "what": "one cell of amorphous LaNbO₄", "formula": "La16Nb16O64", "method": "Quenched from the melt with the learned potential PET-MAD, which also gave the vibrations, and relaxed with its cell in r²SCAN (our DFT code). The gap with vibrations is from one snapshot, so its difference from the gap at rest is noisy. A gap is at Γ. It passes over one filled level for every 20 anions, and up to as many empty ones that are spread over fewer than ten atoms. The number of empty levels that are passed over is 1 in r²SCAN, 1 in HSE06, and in dielectric-dependent PBE0 1 at rest and 3 in the snapshot. So those four gaps may not all end on the same level. With 1 empty level passed over in each, and the same filled ones, the gaps would be 4.08, 5.15, 5.94 and 5.42 eV. Our DFT code is version 0.2.0, and VASP is version 6.6.1, in our patched build r10. PET-MAD gives forces in two ways, as the gradient of its energy and by a quicker direct prediction, which needn't agree with it. This cell was quenched with the gradient, and the glasses in the method's own check against measurements with the direct forces. The optical permittivity is from r²SCAN in VASP.", "check_against_measurements": {"summary": "Barriers for holes were compared with 18 photoemission values from three groups, mostly of simple oxides on GaN. A change of insulator within one group's values was 0.63 eV off, against 1.03 eV for predicting no change, but among the metal oxides alone it was hardly better than predicting no change. Barriers for electrons failed the same check (1.6 eV off, no better than no change), and oxynitrides, the interface's own dipole and the other properties are unchecked.", "properties": {"barrier for holes": {"bar": "missed, with an error in a change of 0.63 eV, where 0.5 was allowed and predicting no change gives 1.03", "least_change_taken_as_resolved": "0.65 eV"}}, "failed": {"barrier for electrons": "an error in a change of 1.63 eV, against a bar of 0.50 and 1.60 for predicting no change"}}, "known_limit": "Against 12 measured cases on GaN and SiC, ten of this method's conduction edges were within about 0.8 eV, as often high as low. MgO's was about 3 eV too low, and that of an oxide of Al and Ti 1.5 eV too high. So a change in the barrier for electrons between insulators was no better than predicting none.", "caveats": ["By our own rule, a cell is partly crystallised if its cations' strongest Bragg peak is over half a perfect crystal's. Glassy ones have 0.15 to 0.4 of it, and some lie between.", "The hybrid's gaps of these glasses can miss those of real films by about 2 eV either way. Silica's is 9.9 eV against a measured 8.9 (Afanas'ev and Stesmans, 2000), and MgO's barriers on GaN are 2.3 eV for holes and 0.1 for electrons, against a measured 1.2 and 2.8 (Supardan and colleagues, 2019)."], "quench_ps": 13.8, "partly_crystallised": false, "density_g_cm3": 5.057, "optical_permittivity_zz": 3.956, "gap_ev": {"r2scan": 4.084, "hse06": 5.151, "dielectric_dependent_pbe0": 5.944, "dielectric_dependent_pbe0_with_vibrations": 5.706}, "cations": {"La": {"anions_around": 6.938, "median_bond_angstrom": 2.486}, "Nb": {"anions_around": 5.312, "median_bond_angstrom": 1.933}}, "largest_force_left_ev_angstrom": 0.027, "structure_from_learned_potential": {"lattice_angstrom": [[11.588, 0.0, 0.0], [0.0, 11.588, 0.0], [0.0, 0.0, 11.588]], "sites_fractional": [["O", 0.4328, 0.5453, 0.9781], ["La", 0.2098, 0.2019, 0.0897], ["O", 0.1156, 0.7821, 0.959], ["O", 0.5483, 0.0428, 0.0803], ["Nb", 0.9161, 0.2562, 0.7633], ["O", 0.4099, 0.2273, 0.1776], ["O", 0.0671, 0.3043, 0.7877], ["Nb", 0.5163, 0.6904, 0.4449], ["O", 0.0347, 0.8905, 0.1804], ["O", 0.2318, 0.6073, 0.8475], ["O", 0.8767, 0.676, 0.5677], ["O", 0.9892, 0.7986, 0.7483], ["O", 0.008, 0.2854, 0.1322], ["O", 0.5913, 0.2507, 0.9823], ["La", 0.1699, 0.4619, 0.6955], ["La", 0.5014, 0.0852, 0.8784], ["O", 0.3809, 0.474, 0.6854], ["O", 0.3983, 0.2985, 0.4732], ["Nb", 0.2753, 0.1665, 0.5116], ["O", 0.2219, 0.8802, 0.7685], ["O", 0.9539, 0.1041, 0.7721], ["O", 0.3431, 0.6661, 0.3928], ["Nb", 0.5694, 0.6311, 0.05], ["Nb", 0.7463, 0.3193, 0.5603], ["La", 0.4114, 0.0045, 0.2459], ["O", 0.6013, 0.3923, 0.6037], ["O", 0.6649, 0.9489, 0.8593], ["O", 0.5814, 0.3766, 0.1987], ["O", 0.8268, 0.4571, 0.1313], ["O", 0.4717, 0.6336, 0.1984], ["O", 0.7061, 0.8708, 0.6094], ["O", 0.4947, 0.2521, 0.7506], ["Nb", 0.442, 0.3444, 0.63], ["La", 0.7678, 0.5729, 0.3], ["O", 0.5384, 0.5339, 0.4008], ["Nb", 0.8638, 0.3174, 0.0807], ["O", 0.3849, 0.0622, 0.4508], ["O", 0.8854, 0.9003, 0.9644], ["Nb", 0.3193, 0.692, 0.235], ["Nb", 0.0349, 0.9046, 0.0261], ["O", 0.9174, 0.2941, 0.5992], ["O", 0.7977, 0.4761, 0.7132], ["O", 0.2791, 0.2589, 0.6525], ["O", 0.8482, 0.3119, 0.9152], ["Nb", 0.2725, 0.5164, 0.975], ["O", 0.7018, 0.1865, 0.4906], ["O", 0.7363, 0.9601, 0.3968], ["O", 0.1505, 0.6628, 0.2547], ["Nb", 0.109, 0.5114, 0.1955], ["La", 0.8435, 0.9298, 0.7569], ["Nb", 0.5711, 0.2257, 0.1424], ["O", 0.266, 0.3682, 0.9359], ["O", 0.9098, 0.15, 0.3535], ["Nb", 0.135, 0.7471, 0.7871], ["O", 0.7457, 0.2463, 0.7234], ["La", 0.5781, 0.0134, 0.5224], ["Nb", 0.7705, 0.0941, 0.2981], ["O", 0.6885, 0.6954, 0.1447], ["La", 0.0724, 0.9954, 0.3459], ["O", 0.1513, 0.1939, 0.4201], ["La", 0.0059, 0.3414, 0.4078], ["La", 0.3058, 0.8589, 0.5711], ["O", 0.33, 0.8336, 0.1745], ["O", 0.1006, 0.5104, 0.037], ["Nb", 0.8135, 0.8271, 0.4721], ["La", 0.6459, 0.3872, 0.8388], ["O", 0.2092, 0.0472, 0.598], ["La", 0.0682, 0.676, 0.4531], ["La", 0.4143, 0.4194, 0.2958], ["La", 0.5739, 0.7892, 0.7608], ["O", 0.8874, 0.7443, 0.3534], ["O", 0.4792, 0.704, 0.5981], ["O", 0.8138, 0.9991, 0.1848], ["O", 0.5475, 0.7657, 0.9686], ["La", 0.6997, 0.8934, 0.0539], ["O", 0.1016, 0.4798, 0.5142], ["O", 0.9796, 0.5171, 0.2959], ["Nb", 0.8698, 0.6198, 0.7189], ["O", 0.2251, 0.0653, 0.2256], ["O", 0.0929, 0.0491, 0.9836], ["O", 0.6759, 0.7136, 0.4269], ["O", 0.3144, 0.1177, 0.9286], ["La", 0.1771, 0.1021, 0.7941], ["O", 0.481, 0.8541, 0.4058], ["O", 0.287, 0.5411, 0.1481], ["O", 0.6011, 0.1273, 0.2874], ["O", 0.801, 0.409, 0.4367], ["O", 0.7589, 0.2198, 0.1616], ["O", 0.476, 0.9547, 0.6867], ["O", 0.0161, 0.5803, 0.7727], ["O", 0.7688, 0.7191, 0.7948], ["O", 0.1813, 0.3834, 0.2603], ["O", 0.1721, 0.8506, 0.4284], ["O", 0.936, 0.9108, 0.5235], ["O", 0.1836, 0.6947, 0.6351], ["O", 0.6624, 0.5398, 0.9607]]}, "structure_after_r2scan": {"lattice_angstrom": [[11.873, 0.112, 0.132], [0.112, 11.266, -0.006], [0.132, -0.006, 11.621]], "sites_fractional": [["O", 0.4249, 0.5442, 0.9766], ["La", 0.2115, 0.2067, 0.0933], ["O", 0.1031, 0.7951, 0.9594], ["O", 0.5454, 0.0338, 0.084], ["Nb", 0.919, 0.2633, 0.7573], ["O", 0.4165, 0.2284, 0.1762], ["O", 0.0658, 0.3132, 0.7709], ["Nb", 0.5175, 0.6876, 0.4422], ["O", 0.0287, 0.9048, 0.1852], ["O", 0.2295, 0.6173, 0.8489], ["O", 0.8757, 0.6727, 0.5757], ["O", 0.9845, 0.8072, 0.7487], ["O", 0.0103, 0.2997, 0.1294], ["O", 0.597, 0.2381, 0.9799], ["La", 0.1787, 0.4717, 0.6911], ["La", 0.4947, 0.0774, 0.881], ["O", 0.3875, 0.4815, 0.6865], ["O", 0.4037, 0.3077, 0.4759], ["Nb", 0.2804, 0.1736, 0.5148], ["O", 0.2148, 0.887, 0.7696], ["O", 0.9629, 0.1074, 0.771], ["O", 0.3507, 0.6459, 0.3936], ["Nb", 0.5566, 0.6276, 0.0458], ["Nb", 0.7481, 0.3118, 0.5591], ["La", 0.4117, 0.0032, 0.2456], ["O", 0.609, 0.3929, 0.6129], ["O", 0.6625, 0.948, 0.8593], ["O", 0.5835, 0.3788, 0.1888], ["O", 0.822, 0.463, 0.1225], ["O", 0.4608, 0.6268, 0.1941], ["O", 0.7139, 0.8738, 0.6141], ["O", 0.4964, 0.2476, 0.7507], ["Nb", 0.4492, 0.3478, 0.6321], ["La", 0.7587, 0.5677, 0.2968], ["O", 0.5544, 0.5311, 0.3882], ["Nb", 0.8671, 0.3192, 0.0783], ["O", 0.3894, 0.0666, 0.4519], ["O", 0.8811, 0.916, 0.9669], ["Nb", 0.3121, 0.6891, 0.2415], ["Nb", 0.025, 0.9212, 0.0308], ["O", 0.9145, 0.2842, 0.5897], ["O", 0.8164, 0.4628, 0.7225], ["O", 0.2865, 0.2657, 0.6563], ["O", 0.8521, 0.3066, 0.9135], ["Nb", 0.268, 0.5203, 0.9742], ["O", 0.7003, 0.1804, 0.4859], ["O", 0.7385, 0.957, 0.4], ["O", 0.1486, 0.6585, 0.2652], ["Nb", 0.1065, 0.5074, 0.1955], ["La", 0.8379, 0.9435, 0.7625], ["Nb", 0.5751, 0.2211, 0.1412], ["O", 0.2588, 0.369, 0.9306], ["O", 0.9111, 0.1464, 0.3456], ["Nb", 0.1263, 0.7545, 0.7906], ["O", 0.7526, 0.2299, 0.7195], ["La", 0.5772, 0.0091, 0.5215], ["Nb", 0.7721, 0.0927, 0.2969], ["O", 0.6713, 0.6913, 0.1429], ["La", 0.0823, 0.9996, 0.3528], ["O", 0.1562, 0.1999, 0.4283], ["La", 0.0045, 0.3417, 0.4092], ["La", 0.3056, 0.8554, 0.5772], ["O", 0.3251, 0.832, 0.1765], ["O", 0.1018, 0.5201, 0.0373], ["Nb", 0.814, 0.8223, 0.4732], ["La", 0.6518, 0.3738, 0.8377], ["O", 0.2161, 0.0512, 0.6014], ["La", 0.063, 0.6813, 0.4575], ["La", 0.4198, 0.422, 0.2928], ["La", 0.5823, 0.7822, 0.757], ["O", 0.8778, 0.7295, 0.3542], ["O", 0.4804, 0.7027, 0.5958], ["O", 0.8043, 0.988, 0.1863], ["O", 0.5391, 0.7664, 0.9636], ["La", 0.6959, 0.8857, 0.0518], ["O", 0.0953, 0.4838, 0.5175], ["O", 0.976, 0.5118, 0.2917], ["Nb", 0.8761, 0.6166, 0.7266], ["O", 0.2299, 0.0703, 0.2302], ["O", 0.0864, 0.0664, 0.9887], ["O", 0.673, 0.717, 0.4351], ["O", 0.3112, 0.1141, 0.9311], ["La", 0.1773, 0.1119, 0.7967], ["O", 0.4792, 0.8506, 0.3983], ["O", 0.2806, 0.5405, 0.1477], ["O", 0.6053, 0.1264, 0.2851], ["O", 0.798, 0.4056, 0.4361], ["O", 0.7634, 0.22, 0.1598], ["O", 0.4792, 0.9497, 0.6887], ["O", 0.0209, 0.5858, 0.7796], ["O", 0.7728, 0.7161, 0.8023], ["O", 0.1805, 0.3771, 0.258], ["O", 0.1861, 0.847, 0.4258], ["O", 0.945, 0.8981, 0.5061], ["O", 0.1791, 0.6972, 0.6369], ["O", 0.6504, 0.5358, 0.9535]]}, "run_times": ["r²SCAN and HSE06 on the channel's crystal in our DFT code (8 atoms): 8 s on 16 vCPUs (Intel Xeon).", "melt and quench of the insulator on the channel with PET-MAD, 10 runs (270 atoms): 565 to 1,582 s each on 16 vCPUs (AMD EPYC, Intel Xeon).", "r²SCAN relaxation of the stack in our DFT code, 10 runs (366 atoms): 284 to 599 s each on 16 vCPUs (AMD EPYC, Intel Xeon).", "melt, quench and vibrations of the glass with PET-MAD, on its energy's gradient, 6 runs (96 atoms): 1,839 to 2,223 s each on 4 vCPUs (Intel Xeon).", "r²SCAN relaxation of the glass in our DFT code, 6 runs (96 atoms): 202 to 1,079 s each on 16 vCPUs (AMD EPYC, Intel Xeon).", "levels of the glass in our DFT code, once with HSE06 and twice with dielectric-dependent PBE0, 6 runs (96 atoms): 278 to 300 s each on 16 vCPUs (AMD EPYC)."]}